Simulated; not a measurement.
{"formula": "TbAg2O4", "space_group": "C2/c", "property": "electric field gradients and quadrupole couplings", "method": {"name": "r²SCAN", "program": "our DFT code", "known_error": "In our tests on 74 crystals, none a known magnet or with a U, 83 quadrupole couplings lay typically 10% from the measured ones, but small ones can be far off, and in four salts with nearly degenerate d orbitals Fe's Mössbauer splittings were mostly 1.6 to 3 times too large."}, "notes": ["The gradients are for atoms at rest. Vzz is the tensor's principal value of largest size. A coupling is the size of eQVzz/h, for the isotope's tabulated quadrupole moment Q (Stone, IAEA, INDC(NDS)-0833, 2021). A site's number counts its element's sites in the structure's order.", "The gradients are those of the magnetic state, whose order, uneven filling of the orbitals or slight distortion can give a site a gradient or an asymmetry that the structure's symmetry forbids. Where it makes a site's atoms differ, the largest is given. An NQR line leaves out the hyperfine field of that order, which would split it.", "Any hyperfine field from the 4f moments of Tb is left out.", "The remaining notes are on the crystal's structure and ground state.", "Tb is calculated as trivalent, with its 4f electrons held in the core, so their moment and levels are left out. Its PAW file is pslibrary's, regenerated with an added f projector that was set by agreement with VASP.", "Tb's filled 4f level can really lie above the anions' bands, and narrow the gap greatly.", "r²SCAN can choose the wrong magnetic order, or give one to a crystal that really has none."], "caution": "Some of these results are doubtful; see the notes after them.", "structure": {"cell": {"a": 8.191, "b": 10.059, "c": 5.879, "beta": 133.11}, "sites": [["Ag", "4a", 0, 0, 0], ["Ag", "4c", 0.25, 0.25, 0], ["Tb", "4e", 0, 0.3753, 0.25], ["O", "8f", 0.1678, 0.1839, 0.2317], ["O", "8f", 0.1852, 0.4289, 0.0794]], "relaxed_in": "r²SCAN", "starting_structure": "a guess, made by putting other elements into another crystal's structure, and relaxing or resizing it with learned potentials"}, "values": {"sites": {"Ag1": {"Vzz_1e21_V_per_m2": -6.84, "asymmetry": 0.84}, "Ag2": {"Vzz_1e21_V_per_m2": -3.5, "asymmetry": 0.75}, "Tb": {"Vzz_1e21_V_per_m2": null}, "O1": {"Vzz_1e21_V_per_m2": 9.57, "asymmetry": 0.98, "isotope": "17O", "quadrupole_coupling_size_MHz": 5.92, "highest_NQR_line_MHz": 1.57}, "O2": {"Vzz_1e21_V_per_m2": -9.76, "asymmetry": 0.91, "Vzz_axis": "at 89° to its shortest bond (to Ag)", "isotope": "17O", "quadrupole_coupling_size_MHz": 6.04, "highest_NQR_line_MHz": 1.62}}}, "ground_state": {"method": "r²SCAN", "program": "our DFT code", "energy_above_hull_meV_per_atom": 0, "magnetic_order_without_4f_moments": "antiferromagnetic"}, "notes_on_the_results": {"notes": ["In 10²¹ V/m², Vzz comes out as +2.42 (asymmetry 0.16) at Tb. That isn't given as a value, since the 4f electrons are frozen as a round shell, which leaves out their own gradient.", "By Löwdin's projections, O1's p orbital along the axis of Vzz holds 1.51 electrons, and the two across it 1.73 each on average; O2's p orbital along the axis of Vzz holds 1.80 electrons, and the two across it 1.59 each on average. These counts move charge from anions to cations, so they compare only between sites with like neighbours, and to about 0.03 electron. In our tests such counts followed large changes of a gradient, but not always those of about 10%.", "Where the asymmetry is near 1, Vzz's sign and axis say little.", "The remaining notes are on the crystal's structure and ground state.", "Without a U, the gap in r²SCAN of a compound with moments on an open d shell can be several times too narrow."]}, "run_times": {"this_property": ["Our DFT code, r²SCAN single point with electric field gradients (28 atoms, 270 k-points, spin-polarised): 55 s on 16 vCPUs (AMD EPYC).", "Our DFT code, r²SCAN single point (28 atoms, 270 k-points, spin-polarised): 74 s on 16 vCPUs (AMD EPYC).", "Together these used 34 vCPU-minutes."]}}